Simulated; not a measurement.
{"formula": "ScAl7N8", "space_group": "Cm", "property": "a dopant's or impurity's charge states, levels and formation energy", "of": {"defect": "Be on Al's site", "site": ["Al", "2a", 0.5068, 0, 0.0055]}, "series": ["Guests on Al's site in ScAl7N8 (Cm)", "Be on Al's site in different crystals"], "results": {"r²SCAN": {"method": {"name": "r²SCAN supercell at one k-point, searched from several starting structures in PBEsol, corrected for its size, and set against HSE06's band edges, with the energies of the states that are stable or nearly so from a larger supercell of 128 atoms", "program": "VASP 6.6.1 for the supercells and the alignment of the band edges, and our DFT code for the host's permittivities, gap in HSE06 and competing phases, with our own scripts for the search, the relaxations and the size correction", "known_error": "As it's run here, 23 levels of single acceptors were 0.20 eV from measured ones on average, or 48% of their mean depth, and mostly too deep. It gave no value for 1 more, which may be the harder ones. The tests of the method as it's run here weren't blind: the calculation, and our rules for which values count, were refined after results on those cases had been seen, though nothing was fitted to them. With earlier builds and no larger supercell, a blind test missed our pass mark on 15 acceptors, whose depths were 0.20 eV from measured ones on average (75% of the mean depth), and mostly too large. Localised holes have come out as much as 0.8 eV too deep, which for Zn in Ga₂O₃ was 108% of the measured depth. Formation energies were checked only for 8 interstitial 3d metals in Si, and were 0.43 eV (16%) from measured ones on average, and mostly too low.", "formation_energies": "They are VASP's, all lowered by 0.01 eV, which is our DFT code's difference from it on single points at a charge of −1, each with its own elements. That is because VASP's PAW files here are lighter."}, "values": {"host_band_gap_in_HSE06_eV": 5.35, "stable_charges": [1, 0, -1], "transition_levels": [{"charges": "+1/0", "above_valence_band_eV": null, "below_conduction_band_eV": null}, {"charges": "0/-1", "rests_on": "the carrier's orbital in the distorted cell without it, which avoids self-interaction", "above_valence_band_eV": 1.61, "below_conduction_band_eV": 3.73, "kind": "hole localised at the defect"}], "formation_energy_with_fermi_level_at_valence_band_top_eV": {"+1": 1.81, "0": 2.21, "-1": 3.82}, "formation_energy_with_fermi_level_in_mid_gap_eV": 1.15, "growth_for_these_energies": {"favours_the_defect": "most", "chemical_potentials_from_elements_at_0_K_eV": {"Be": -1.33, "Al": -2.23}, "in_equilibrium_with": ["the phases into which the crystal would decompose, in its place", "N₂ gas at 1000 K and 1 bar", "solid Be₃N₂ from the Materials Project", "solid AlN from the Materials Project"]}, "unpaired_electrons": {"+1": 0, "0": 1, "-1": 0}, "capture_of_a_carrier": {"charge_before": 0, "captures": "electron", "zero_phonon_line_eV": 3.73, "relaxation_energy_eV": 0.87, "mean_phonon_energy_meV": 71, "huang_rhys_factor": 12.1, "classical_barrier_to_nonradiative_capture_eV": 2.37, "emission_peak_if_radiative_eV": 2.87, "emission_width_at_300_K_eV": 0.62}}, "bader_charges": {"method": "Bader's partition of r²SCAN's density in our DFT code, on VASP's structures and spins, in units of e. They are usually much smaller than formal charges.", "by_the_cell's_charge": {"+1": {"guest": 1.71, "atom_that_it_replaces": 2.5, "nearest_neighbours": [{"element": "N", "count": 4, "mean_charge": -2.06, "in_the_perfect_crystal": -2.42}]}, "−1": {"guest": 1.73, "atom_that_it_replaces": 2.5, "nearest_neighbours": [{"element": "N", "count": 4, "mean_charge": -2.4, "in_the_perfect_crystal": -2.42}]}}}, "second_code": {"method": "Our DFT code repeated the stable states in r²SCAN as single points on VASP's structures and spins, with its own PAW files and its own energies of the elements. It then searched each for a lower electronic state, with the spin free and the atoms held. The structures, the band edges, any change in a larger supercell and any hydrogen-like estimate are taken from the first calculation, so those aren't checked. For a localised carrier only the closed shell at its structure was repeated, since its energy is taken from that.", "levels_above_valence_band": {"(0/−1)": {"VASP_eV": 1.61, "dft_eV": 1.6, "difference_as_percent_of_the_gap": -0.3}}, "formation_energy_from_the_elements_in_mid_gap": {"VASP_eV": 2.06, "dft_eV": 2.04, "difference_as_percent": -0.7}, "search_by_charge": {"+1": "It found no state more than 0.05 eV lower.", "−1": "It found no state more than 0.05 eV lower."}}}, "HSE06": {"method": {"name": "HSE06 supercell at one k-point, with the atoms relaxed from where r²SCAN left them after a search in PBEsol, and from its own state with a further hole, and corrected for its size, with r²SCAN's changes of energy in a larger supercell of 128 atoms", "program": "Our DFT code, after the semilocal runs in VASP 6.6.1, with our own scripts for the search, the relaxations and the size correction", "known_error": "As it's run here, 22 levels of single acceptors were 0.12 eV from measured ones on average, or 29% of their mean depth. It gave no value for 2 more, which may be the harder ones. The tests of the method as it's run here weren't blind: the calculation, and our rules for which values count, were refined after results on those cases had been seen, though nothing was fitted to them. It usually binds a localised hole less deeply than the study in r²SCAN does."}, "values": {"host_band_gap_eV": 5.35, "stable_charges": [1, 0, -1], "transition_levels": [{"charges": "+1/0", "above_valence_band_eV": 0.55, "below_conduction_band_eV": 4.8}, {"charges": "0/-1", "above_valence_band_eV": 1.37, "below_conduction_band_eV": 3.98}], "capture_of_a_carrier": {"charge_before": 0, "captures": "electron", "zero_phonon_line_eV": 3.98, "relaxation_energy_eV": 0.93, "mean_phonon_energy_meV": 71, "huang_rhys_factor": 13.0, "classical_barrier_to_nonradiative_capture_eV": 2.52, "emission_peak_if_radiative_eV": 3.05, "emission_width_at_300_K_eV": 0.64}}}, "DD-RSH-CAM": {"method": {"name": "DD-RSH-CAM supercell at one k-point, with the atoms relaxed from where r²SCAN left them after a search in PBEsol, and from its own state with a further hole, and corrected for its size, with r²SCAN's changes of energy in a larger supercell of 128 atoms", "program": "Our DFT code, after the semilocal runs in VASP 6.6.1, with our own scripts for the search, the relaxations and the size correction", "known_error": "As it's run here, 20 levels of single acceptors were 0.53 eV from measured ones on average, or 122% of their mean depth, and mostly too deep. We count that as a miss. It gave no value for 4 more, which may be the harder ones. The tests of the method as it's run here weren't blind: the calculation, and our rules for which values count, were refined after results on those cases had been seen, though nothing was fitted to them. Localised holes have come out over 1 eV too deep, which for Li in MgO is over 150% of the measured depth."}, "values": {"host_band_gap_eV": 6.0, "stable_charges": [1, 0, -1], "further_charges_may_be_stable": true, "transition_levels": [{"charges": "+1/0", "above_valence_band_eV": 0.89, "below_conduction_band_eV": 5.11}, {"charges": "0/-1", "above_valence_band_eV": 2.06, "below_conduction_band_eV": 3.95}], "capture_of_a_carrier": {"charge_before": 0, "captures": "electron", "zero_phonon_line_eV": 3.95, "relaxation_energy_eV": 0.95, "mean_phonon_energy_meV": 75, "huang_rhys_factor": 12.7, "classical_barrier_to_nonradiative_capture_eV": 2.35, "emission_peak_if_radiative_eV": 2.99, "emission_width_at_300_K_eV": 0.67}}}}, "agreement": "The functionals r²SCAN, HSE06 and DD-RSH-CAM agree that this defect can turn positive (a donor level) or negative (an acceptor level), and that it is stable at a charge of +1, 0 and −1. A level counts here however deep it is, and needn't dope the crystal. Further charges may be stable in DD-RSH-CAM. Of the levels that can be compared, (0/−1) differs most: r²SCAN, HSE06 and DD-RSH-CAM put it 30%, 26% and 34% of the way up their gaps, and differ by 8% of the gap. Levels that aren't settled in r²SCAN are left out of this comparison, and may differ more. These results aren't independent: the hybrids start from r²SCAN's structures and spins, from each other's, or from their own with a further hole, and try no other charge, and r²SCAN takes HSE06's band edges. At a charge of +1 the two hybrids ended in different structures. Each tried the other's only where its notes say so, and no value of r²SCAN's comes from either. At a charge of +1 their spins differ, with a net moment of 0 μB in r²SCAN, 0 μB in HSE06 and 2 μB in DD-RSH-CAM.", "formation_energy_from_the_elements_in_mid_gap": {"about": "The guest comes from its element at 0 K, and any atom that it replaces returns to its own, so no compound limits their chemical potentials. The Fermi level is in the middle of HSE06's gap, and each method has its own lowest charge there. The elements have r²SCAN's structures and magnetic orders in each method, but for weak moments and moves worth under 0.05 eV, and any change that r²SCAN found in a larger supercell is added in each, unless the notes on HSE06 say otherwise. Unless it's noted otherwise, the r²SCAN and rev-vdW-DF2 values are VASP's, shifted by our DFT code's difference from it on single points in r²SCAN. The HSE06 value comes from the same code and supercells as its levels, with no dispersion forces. The rev-vdW-DF2 value comes from single points in VASP on r²SCAN's structures and spins, at each charge within 0.5 eV of the lowest in r²SCAN. HSE06's and rev-vdW-DF2's formation energies haven't been checked against measurements.", "r²SCAN": {"program": "VASP, shifted towards our DFT code", "charge": -1, "energy_eV": 2.04}, "HSE06": {"program": "our DFT code", "charge": -1, "energy_eV": 2.0, "by_charge_with_fermi_level_at_valence_band_top_eV": {"+1": 2.76, "0": 3.31, "−1": 4.68}}, "rev-vdW-DF2": {"program": "VASP, shifted towards our DFT code", "charge": -1, "energy_eV": 1.72}, "agreement": {"on_the_sign": "they agree", "spread_eV": 0.32, "spread_as_percent_of_the_mean_size": 17}}, "explaining_quantities": {"about": "These are for the first supercell, and the charges that came out stable, except those whose energy is only an estimate. Each functional relaxes from the last one's structure, and stops once it's predicted to gain under 8 meV more (16 in r²SCAN, after its first step), so distances may be a few hundredths of an Å off its own minimum, or still the last one's. One k-point can split bonds that should be equal, by as much as 6% for a soft centre in a narrow gap, and so a splitting of that size doesn't show a real distortion. A guest's move off its site may be false too. Orbitals are Kohn–Sham ones at the supercell's one k-point, which misses the band edges, and count from that functional's own valence-band top with no correction for the cell's charge, so they aren't transition levels. The nearest atoms needn't all be bonded.", "host_band_edges_on_r²SCAN's_structure_with_the_mean_potentials_aligned": {"r²SCAN": {"valence_band_top_eV": 0.0, "conduction_band_bottom_eV": 4.67}, "HSE06": {"valence_band_top_eV": -0.62, "conduction_band_bottom_eV": 4.72}}, "host_static_permittivity_in_r²SCAN_principal_values": [8.4, 8.5, 10.1], "r²SCAN": {"moments_and_shares": "within VASP's atomic spheres", "nearest_atoms_of_the_replaced_atom_Å": {"N": [1.87, 1.87, 1.93, 1.95]}, "by_charge": {"+1": {"nearest_atoms_Å": {"N": [1.76, 1.77, 1.77, 1.78]}, "guest_off_its_site_Å": 0.35, "largest_move_of_a_host_atom_Å": 0.67, "the_cell's_moment_μB": 0, "highest_filled_orbital": {"eV": 0.01, "percent_on_the_guest": 0}, "lowest_empty_orbital": {"eV": 3.18, "percent_on_the_guest": 0}}, "0": {"nearest_atoms_Å": {"N": [1.69, 1.69, 1.79, 2.41]}, "guest_off_its_site_Å": 0.57, "largest_move_of_a_host_atom_Å": 0.33, "percent_of_the_trapped_carrier_on_the_guest": 0}, "-1": {"no_atom_moved_in_this_functional": true, "nearest_atoms_Å": {"N": [1.78, 1.78, 1.89, 1.97]}, "guest_off_its_site_Å": 0.03, "largest_move_of_a_host_atom_Å": 0.08, "the_cell's_moment_μB": 0, "highest_filled_orbital": {"eV": 0.34, "percent_on_the_guest": 2}, "lowest_empty_orbital": {"eV": 5.32, "percent_on_the_guest": 1}}}}, "HSE06": {"moments_and_shares": "Hirshfeld's and Voronoi's, in our DFT code", "nearest_atoms_of_the_replaced_atom_Å": {"N": [1.88, 1.88, 1.93, 1.96]}, "by_charge": {"+1": {"nearest_atoms_Å": {"N": [1.76, 1.76, 1.77, 1.78]}, "guest_off_its_site_Å": 0.35, "largest_move_of_a_host_atom_Å": 0.67, "the_cell's_moment_μB": 0, "highest_filled_orbital": {"eV": -0.04, "percent_on_the_guest": 0}, "lowest_empty_orbital": {"eV": 4.1, "percent_on_the_guest": 0}}, "0": {"nearest_atoms_Å": {"N": [1.69, 1.69, 1.79, 2.41]}, "guest_off_its_site_Å": 0.58, "largest_move_of_a_host_atom_Å": 0.33, "the_cell's_moment_μB": 1, "moment_on_the_guest_μB": 0.01, "highest_filled_orbital": {"eV": 0.03, "percent_on_the_guest": 1}, "lowest_empty_orbital": {"eV": 2.03, "percent_on_the_guest": 2}}, "-1": {"nearest_atoms_Å": {"N": [1.79, 1.79, 1.91, 1.98]}, "guest_off_its_site_Å": 0.03, "largest_move_of_a_host_atom_Å": 0.07, "the_cell's_moment_μB": 0, "highest_filled_orbital": {"eV": 0.27, "percent_on_the_guest": 2}, "lowest_empty_orbital": {"eV": 6.18, "percent_on_the_guest": 0}}}}, "DD-RSH-CAM": {"moments_and_shares": "Hirshfeld's and Voronoi's, in our DFT code", "nearest_atoms_of_the_replaced_atom_Å": {"N": [1.87, 1.87, 1.94, 1.96]}, "by_charge": {"+1": {"nearest_atoms_Å": {"N": [1.66, 1.71, 1.77, 2.36]}, "guest_off_its_site_Å": 0.64, "largest_move_of_a_host_atom_Å": 0.35, "the_cell's_moment_μB": 2, "moment_on_the_guest_μB": 0.02, "highest_filled_orbital": {"eV": 0.04, "percent_on_the_guest": 1}, "lowest_empty_orbital": {"eV": 2.51, "percent_on_the_guest": 2}}, "0": {"nearest_atoms_Å": {"N": [1.69, 1.69, 1.8, 2.39]}, "guest_off_its_site_Å": 0.59, "largest_move_of_a_host_atom_Å": 0.34, "the_cell's_moment_μB": 1, "moment_on_the_guest_μB": 0.01, "highest_filled_orbital": {"eV": 0.0, "percent_on_the_guest": 1}, "lowest_empty_orbital": {"eV": 3.25, "percent_on_the_guest": 2}}, "-1": {"nearest_atoms_Å": {"N": [1.79, 1.79, 1.92, 1.99]}, "guest_off_its_site_Å": 0.04, "largest_move_of_a_host_atom_Å": 0.06, "the_cell's_moment_μB": 0, "highest_filled_orbital": {"eV": 0.27, "percent_on_the_guest": 3}, "lowest_empty_orbital": {"eV": 7.08, "percent_on_the_guest": 1}}}}}, "structure": {"host": {"relaxed_in": "r²SCAN", "relaxed_by": "our DFT code", "cell": {"a": 10.037, "b": 6.322, "c": 7.426, "beta": 132.42}, "sites": [["Sc", "2a", 0, 0, 0], ["Al", "2a", 0.0914, 0, 0.6677], ["Al", "2a", 0.5068, 0, 0.0055], ["Al", "2a", 0.5827, 0, 0.6645], ["Al", "4b", 0.2545, 0.253, 0.5017], ["Al", "4b", 0.3413, 0.2476, 0.1728], ["N", "2a", 0.2063, 0, 1.0004], ["N", "2a", 0.2828, 0, 0.6684], ["N", "2a", 0.7005, 0, 0.0034], ["N", "2a", 0.7621, 0, 0.6476], ["N", "4b", 0.0329, 0.2643, 0.1804], ["N", "4b", 0.4455, 0.2523, 0.5034]], "starting_structure": "an ordered model of a disordered alloy, made by putting other elements into a structure from the Materials Project or the Crystallography Open Database and relaxing it with the learned potential PET-OMat"}, "defect_in_r²SCAN": {"supercell_vectors_Å": [[-5.012, 6.322, 5.48], [5.012, 6.322, -5.48], [-5.026, 6.322, -5.484]], "the_16_nearest_atoms_from_the_guest_by_charge_Å": {"+1": [["N", -0.75, 0.0, -1.6], ["N", -0.9, -0.82, 1.28], ["N", -0.9, 0.82, 1.28], ["N", 1.77, 0.0, 0.19], ["Al", 2.24, 0.0, -1.67], ["Sc", -0.36, -2.93, 0.3], ["Sc", -0.36, 2.93, 0.3], ["Al", -0.23, -1.6, -2.5], ["Al", -0.23, 1.6, -2.5], ["Al", 2.28, -1.58, 1.17], ["Al", 2.28, 1.58, 1.17], ["Al", -2.69, 0.0, -1.6], ["N", -3.37, 0.0, 0.16], ["Al", -0.22, -1.46, 3.07], ["Al", -0.22, 1.46, 3.07], ["Al", -2.86, -1.45, 1.18]], "0": [["N", -0.07, 1.42, 0.91], ["N", -0.07, -1.42, 0.91], ["N", 0.0, 0.0, -1.79], ["N", -2.41, 0.0, -0.04], ["Al", -1.94, 1.58, 0.91], ["Al", -1.94, -1.58, 0.91], ["Al", -1.91, 0.0, -1.88], ["N", 2.86, 0.0, -0.02], ["Al", 0.57, 1.53, 2.67], ["Al", 0.57, -1.53, 2.67], ["Sc", 0.53, 3.11, -0.04], ["Sc", 0.53, -3.11, -0.04], ["Al", 0.56, 1.58, -2.74], ["Al", 0.56, -1.58, -2.74], ["N", -0.08, 0.0, 3.51], ["Al", 3.06, 0.0, -1.92]], "-1": [["N", -0.58, -1.42, 0.9], ["N", -0.58, 1.42, 0.9], ["N", -0.52, 0.0, -1.82], ["N", 1.97, 0.0, -0.03], ["N", -3.02, 0.0, -0.06], ["Al", -2.45, 1.54, 0.88], ["Al", -2.45, -1.54, 0.88], ["Al", -2.43, 0.0, -1.85], ["Al", 0.01, -1.54, 2.66], ["Al", 2.45, 0.0, -1.86], ["Al", 0.01, 1.54, 2.66], ["Al", 2.51, -1.57, 0.89], ["Al", 2.51, 1.57, 0.89], ["Sc", -0.02, -3.11, -0.05], ["Sc", -0.02, 3.11, -0.05], ["Al", 0.0, -1.57, -2.75]]}}}, "notes": {"on all the methods": ["Charges from +1 to −1 were calculated, in a supercell of 64 atoms whose images lie 9.8 Å apart. There, at one mean-value k-point, away from Γ, VASP relaxed 76 defect structures with PBEsol, and then, with r²SCAN, the best at each charge that the defect held. A relaxation stops, often at its first step in the second functional, once it is predicted to gain under 4 meV more in the first or 8 meV in the second (16 after its first step), and that gain is counted. One that runs out of steps may have up to 50 meV left. The size correction (after Kumagai and Oba) uses a static permittivity of 8.4 to 10.1 by axis. Of the structures in PBEsol, 28 began from random distortions on the reported site, at charges of +1, 0 and −1. Where PBEsol left other forms near the best there, the lowest few were relaxed in r²SCAN too. Last, one in PBEsol began from the best structure of a nearby charge. That stage found no clearly lower state that is counted. Each of three sites of Al had its own search through the charges. The numbers here are for the site Al2, on which the defect costs least in r²SCAN, to within 0.05 eV, at a charge of 0. Of the five sites that Al has, only three were calculated.", "The levels on the other sites are only for information, and are from r²SCAN's energies in the first supercell, counted from HSE06's valence-band top. On Al4 it costs 0.02 eV less in mid-gap, and has (+1/0) unsettled at 0.69 eV; (0/−1) at 1.48 eV. On Al1 it costs 0.06 eV more in mid-gap, and has (0/−1) at 1.42 eV.", "Only the nearest neighbours are listed, so longer bonds may be left out.", "An element's sites are numbered in the order in which the structure lists them.", "Every value leaves out spin–orbit coupling, which in r²SCAN hardly changes the host's gap.", "The host was relaxed with its symmetry kept. On a coarser k-mesh that both codes took, VASP's gap with the supercell's PAW files differs from our DFT code's in HSE06 by −0.011 eV (−0.2%), and in DD-RSH-CAM by −0.051 eV (−0.8%). The conduction-band bottom is set by our DFT code's gap, so depths below it from VASP's cells would change by as much against VASP's own.", "DD-RSH-CAM's share of exact exchange comes from the electronic permittivity in r²SCAN, and wasn't made self-consistent. Fitted to the screening in the random-phase approximation on r²SCAN's bands, its inverse range is 1.42 Å⁻¹.", "The search can still miss a lower structure. In 91 settled defects of a random sample, twelve further random starting structures at each charge that they held lowered the least energy at some Fermi level by over 0.1 eV in 11, in r²SCAN's first supercell. The median of those falls was 0.4 eV (17% of the gap), and the largest 1.9 eV. Counting unstable charges too, 27 of 424 states fell by over 0.1 eV. This record's values include no such further random structures.", "To scale any error here, 0.1 eV is 1.9% of this crystal's gap in HSE06. The tests and other runs of ours that the methods' notes cite mostly used earlier builds of the programs."], "on r²SCAN": ["Aligned by the mean electrostatic potential, HSE06's valence-band top lies 0.62 eV below r²SCAN's, and its conduction-band bottom 0.05 eV above r²SCAN's, whose gap is 4.67 eV with the supercell's settings. Unless it is said below, a deep level stays put while those edges move, so its depth changes by that edge's shift.", "With r²SCAN, VASP also relaxed the states that are stable or nearly so in a larger supercell, of 128 atoms whose images lie 11.9 Å apart, and corrected them likewise. That changed their energies by −0.05 eV at +1, 0.00 eV at 0, +0.02 eV at 0 with the hole trapped and −0.01 eV at −1. The results include those changes, while the structures are the first cell's. Any other charge takes the change of the nearest one that was repeated without a trapped carrier. Counting from the valence-band top, the first cell alone gave (+1/0) unsettled at 0.32 eV; (0/−1) at 1.65 eV.", "The level (+1/0) isn't settled, since if the localised hole comes out too deep, it comes out too near the valence band. The crossing (+1/−1) doesn't depend on that, and lies 1.00 eV above the valence-band top. At the level (0/−1) the hole is localised on a single N (one with 3 Al, 1 Be and 1 Sc neighbours). Its energy is taken from the orbital that it empties, in the distorted cell with that orbital filled, since r²SCAN would spread it out, and moves with the valence-band top from r²SCAN to HSE06.", "At a charge of −1, it has 4 N at 1.78 to 1.97 Å, where Al had 4 N at 1.87 to 1.95 Å. At a charge of +1, it has 4 N at 1.77 Å, where Al had 4 N at 1.87 to 1.95 Å, and lies 0.3 Å off the site, and two N have formed a bond of 1.64 Å. At a charge of 0 the defect has the localised hole. 62% of its orbital is on one N, with 6% on another N nearby. The first N's 3 bonds to Al, of 1.90 Å, lengthen by 0.01 Å, its bond to Be, of 1.97 Å, lengthens by 0.89 Å, and its bond to Sc, of 2.98 Å, shortens by 0.28 Å. The N moves 0.39 Å relative to those neighbours.", "These energies put the crystal 84 meV per atom above its competing phases of other formulas, so it is taken as level with them, which narrows the chemical potentials' range or fixes them.", "At a charge of 0 the defect can capture an electron from the conduction-band bottom, which frees 3.73 eV. The atoms then move, by 2.4 amu^½ Å in mass-weighted distance, and give 0.87 eV to phonons, so the emission peaks at 2.87 eV. That relaxation includes its change of +0.10 eV from the first supercell to the larger one in r²SCAN. Of the first supercell's 0.77 eV, 0.22 eV is the correction for the cell's size, mostly for the ions' polarisation beyond it. The motion and its forces are only those within the cell. By the forces that set off that motion, the phonons' mean energy is 71 meV, and so the Huang–Rhys factor is 12. That makes the band 0.59 eV wide at half its height in the cold, and 0.62 eV at 300 K. The two states' parabolas cross 2.4 eV up, which is the classical barrier to capture without light. Any error in HSE06's gap passes into these energies. Stiff modes rule the phonons' mean energy, so the Huang–Rhys factor is a lower bound. In our tests of an earlier version of this method in GaN, emission peaks were 0.15 to 0.9 eV too low, or 4 to 26% of its gap.", "By this method a hole also traps itself in the perfect crystal, by 0.40 eV, so no more than the rest of its depth binds it to the defect.", "These numbers aren't settled, and are only for information. Counted from the valence-band top, the runs put the level (+1/0) at 0.40 eV.", "N₂ is taken as no richer than at 1000 K and 1 bar, and all else is at 0 K. With the Fermi level less than 1.52 eV below the conduction-band bottom its energy is below zero, so it would form until it had pushed the Fermi level back. No growth is in equilibrium with so unstable a crystal. ", "HSE06 often makes so wide a gap too narrow, by a few tenths of an eV or, in the widest, by over 2 eV, so levels may lie further from one edge or both than is given, and one just inside the true gap may be missed. The edges' error also passes into the formation energies of charged states, and of those with a shallow or localised carrier.", "The chemical potentials rest on energies at 0 K in r²SCAN, by our DFT code, of the elements, the host and any competing phases, each relaxed within its symmetry and searched for lower magnetic states in small cells. Those phases were picked from lists of known and predicted crystals by earlier calculations and learned potentials' estimates, so one may have been missed. Unmeasured cells that seem to be only the host with a little of the guest weren't counted.", "This Be has no valence electron left to give once the defect's charge is −1, so at +1 the further holes are on the host's atoms."], "on HSE06": ["Our DFT code then relaxed the perfect cell and five of the defect's structures in HSE06, on the same lattice. The perfect cell's atoms moved by up to 0.01 Å, which gained 0.01 eV, and the defect's structures were given the same moves beforehand. The valence-band top and the gap of 5.35 eV are HSE06's by our DFT code for the crystal's own cell, whose atoms were relaxed likewise, but on a k-mesh and with its symmetry kept. That hardly changed the gap.", "At each structure's end our DFT code searched for a lower electronic state, with the net spin free. The atoms were held in that search, so it can miss a state that is lower only once they have moved. For the states that count it found none more than 0.03 eV lower.", "At a charge of +1 the defect was also relaxed from this hybrid's state at a charge of 0, with a further hole put on another N nearby, which gave no clearly lower state with that hole trapped.", "With r²SCAN, VASP also relaxed the states that are stable or nearly so in a larger supercell, of 128 atoms whose images lie 11.9 Å apart, and corrected them likewise. That changed their energies by −0.05 eV at +1, +0.02 eV at 0 and −0.01 eV at −1. HSE06 wasn't run in that cell, and its energies at those charges are given the same changes. Any other charge takes the change of the nearest one that was repeated without a trapped carrier. Where its own hole is spread and not trapped, that state takes the change of the one without it.", "As the Fermi level rises through the gap, the defect's charge goes from +1 to 0, then −1. (+1/0) lies 0.55 eV above the valence-band top and 4.80 eV below the conduction-band bottom. (0/−1) lies 1.37 eV above the valence-band top and 3.98 eV below the conduction-band bottom.", "Counting from the valence-band top, the study from r²SCAN's energies, in the same gap, has (+1/0) unsettled at 0.40 eV; (0/−1) at 1.61 eV. That study's energy at a charge of 0 isn't plain r²SCAN's, whose self-interaction tends to spread a carrier. The trapped hole's energy is taken from its orbital, as calculated in the same structure without that carrier.", "At a charge of −1, it has 4 N at 1.79 to 1.98 Å, where Al had 4 N at 1.88 to 1.95 Å. At a charge of 0, with one unpaired electron and 65% of the atoms' spin on one N, it has 3 N at 1.69 to 1.79 Å, where Al had 4 N at 1.88 to 1.95 Å (of which 1 N is now 2.86 Å away), and lies 0.6 Å off the site. At a charge of +1, it has 4 N at 1.77 Å, where Al had 4 N at 1.88 to 1.95 Å, and lies 0.3 Å off the site, and two N have formed a bond of 1.65 Å.", "The defect's own relaxation in HSE06 gained 0.00 eV at +1, 0.01 eV at 0 and 0.01 eV at −1. With self-interaction taken out, the study in r²SCAN traps a hole 1.61 eV from the valence-band top, at a charge of 0. Methods can differ by half an eV or more on such a carrier, even on one structure.", "At a charge of 0 the defect can capture an electron from the conduction-band bottom, which frees 3.98 eV. The atoms then move, by 2.4 amu^½ Å in mass-weighted distance, and give 0.93 eV to phonons, so the emission peaks at 3.05 eV. That relaxation includes its change of +0.10 eV from the first supercell to the larger one in r²SCAN. Of the first supercell's 0.83 eV, 0.21 eV is the correction for the cell's size, mostly for the ions' polarisation beyond it. The motion and its forces are only those within the cell. By the forces that set off that motion, the phonons' mean energy is 71 meV, and so the Huang–Rhys factor is 13. That makes the band 0.60 eV wide at half its height in the cold, and 0.64 eV at 300 K. The two states' parabolas cross 2.5 eV up, which is the classical barrier to capture without light. Any error in HSE06's gap passes into these energies. Stiff modes rule the phonons' mean energy, so the Huang–Rhys factor is a lower bound. This hybrid's light, as it's calculated here, wasn't checked against measurement.", "In the study in r²SCAN, the last hole at a charge of +1 is bound hardly more deeply, if at all, than one that traps itself in the perfect crystal, which gains 0.40 eV with its self-interaction avoided. So it may belong or pass to the host, and that charge may not be stable. HSE06 often makes so wide a gap too narrow, by a few tenths of an eV or, in the widest, by over 2 eV, so levels may lie further from one edge or both than is given, and one just inside the true gap may be missed.", "The search can miss holes that are trapped on separate anions, and the hybrid was given a further start for them only where its notes say so, on one choice of atoms. So a state with several holes may lie lower than any here, by some tenths of an eV or more, which would move or add levels on the valence band's side.", "This Be has no valence electron left to give once the defect's charge is −1, so at +1 the further holes are on the host's atoms."], "on DD-RSH-CAM": ["Our DFT code then relaxed the perfect cell and five of the defect's structures in DD-RSH-CAM, on the same lattice. The perfect cell's atoms moved by up to 0.01 Å, which gained 0.01 eV, and the defect's structures were given the same moves beforehand. The valence-band top and the gap of 6.00 eV are DD-RSH-CAM's by our DFT code for the crystal's own cell, whose atoms were relaxed likewise, but on a k-mesh and with its symmetry kept. That hardly changed the gap. DD-RSH-CAM's share of exact exchange falls from 100% at short range to 22% at long range, which is the inverse of the crystal's electronic permittivity, and is half way between at 0.3 Å.", "At each structure's end our DFT code searched for a lower electronic state, with the net spin free. The atoms were held in that search, so it can miss a state that is lower only once they have moved. For the states that count it found none more than 0.03 eV lower.", "At a charge of +1 the defect was also relaxed from this hybrid's state at a charge of 0, with a further hole put on another N nearby, which gave the state that counts, whose gain on relaxing is from there. It takes the larger supercell's change at 0, whatever is said of its own charge.", "With r²SCAN, VASP also relaxed the states that are stable or nearly so in a larger supercell, of 128 atoms whose images lie 11.9 Å apart, and corrected them likewise. That changed their energies by −0.05 eV at +1, +0.02 eV at 0 and −0.01 eV at −1. DD-RSH-CAM wasn't run in that cell, and its energies at those charges are given the same changes. Any other charge takes the change of the nearest one that was repeated without a trapped carrier. Where its own hole is spread and not trapped, that state takes the change of the one without it.", "As the Fermi level rises through the gap, the defect's charge goes from +1 to 0, then −1. (+1/0) lies 0.89 eV above the valence-band top and 5.11 eV below the conduction-band bottom. (0/−1) lies 2.06 eV above the valence-band top and 3.95 eV below the conduction-band bottom.", "Counting from the valence-band top, the study from r²SCAN's energies, in HSE06's gap of 5.3 eV, has (+1/0) unsettled at 0.40 eV; (0/−1) at 1.61 eV. That puts (0/−1) 3.73 eV below HSE06's conduction-band bottom. That study's energy at a charge of 0 isn't plain r²SCAN's, whose self-interaction tends to spread a carrier. The trapped hole's energy is taken from its orbital, as calculated in the same structure without that carrier.", "At a charge of −1, it has 4 N at 1.79 to 1.99 Å, where Al had 4 N at 1.87 to 1.96 Å. At a charge of 0, with one unpaired electron and 69% of the atoms' spin on one N, it has 3 N at 1.69 to 1.80 Å, where Al had 4 N at 1.87 to 1.96 Å (of which 1 N is now 2.88 Å away), and lies 0.6 Å off the site. At a charge of +1, with two unpaired electrons and 67% of the atoms' spin on two N, it has 3 N at 1.66 to 1.77 Å, where Al had 4 N at 1.87 to 1.96 Å (of which 1 N is now 2.93 Å away), and lies 0.6 Å off the site.", "The defect's own relaxation in DD-RSH-CAM gained 0.70 eV at +1, 0.02 eV at 0 and 0.02 eV at −1. With self-interaction taken out, the study in r²SCAN traps a hole 1.61 eV from the valence-band top, at a charge of 0. Methods can differ by half an eV or more on such a carrier, even on one structure.", "At a charge of 0 the defect can capture an electron from the conduction-band bottom, which frees 3.95 eV. The atoms then move, by 2.5 amu^½ Å in mass-weighted distance, and give 0.95 eV to phonons, so the emission peaks at 2.99 eV. That relaxation includes its change of +0.10 eV from the first supercell to the larger one in r²SCAN. Of the first supercell's 0.85 eV, 0.21 eV is the correction for the cell's size, mostly for the ions' polarisation beyond it. The motion and its forces are only those within the cell. By the forces that set off that motion, the phonons' mean energy is 75 meV, and so the Huang–Rhys factor is 13. That makes the band 0.63 eV wide at half its height in the cold, and 0.67 eV at 300 K. The two states' parabolas cross 2.3 eV up, which is the classical barrier to capture without light. Any error in DD-RSH-CAM's gap passes into these energies. Stiff modes rule the phonons' mean energy, so the Huang–Rhys factor is a lower bound. This hybrid's light, as it's calculated here, wasn't checked against measurement.", "In the study in r²SCAN, the last hole at a charge of +1 is bound hardly more deeply, if at all, than one that traps itself in the perfect crystal, which gains 0.40 eV with its self-interaction avoided. So it may belong or pass to the host, and that charge may not be stable.", "The search can miss holes that are trapped on separate anions, and the hybrid was given a further start for them only where its notes say so, on one choice of atoms. So a state with several holes may lie lower than any here, by some tenths of an eV or more, which would move or add levels on the valence band's side.", "A further hole began with its spin parallel to the others. "]}, "run_times": ["HSE06 single point, with a search for lower states, in our DFT code, 2 runs (64 atoms): 113 to 146 s each on 8 vCPUs (AMD EPYC, Intel Xeon).", "HSE06 relaxation, with a search for lower states, in our DFT code, 6 runs (64 atoms): 65 to 3,679 s each on 8 vCPUs (AMD EPYC, Intel Xeon).", "HSE06 band edges of the host in our DFT code (16 atoms): 15 s on 16 vCPUs (AMD EPYC).", "HSE06 relaxation of the host's own cell in our DFT code (16 atoms): 73 s on 8 vCPUs (Intel Xeon).", "HSE06 band edges of the host in our DFT code (16 atoms): 43 s on 8 vCPUs (AMD EPYC).", "DD-RSH-CAM single point, with a search for lower states, in our DFT code, 2 runs (64 atoms): 103 to 198 s each on 8 vCPUs (AMD EPYC, Intel Xeon).", "DD-RSH-CAM relaxation, with a search for lower states, in our DFT code, 6 runs (64 atoms): 95 to 2,314 s each on 8 vCPUs (AMD EPYC, Intel Xeon).", "DD-RSH-CAM band edges of the host in our DFT code (16 atoms): 23 s on 16 vCPUs (AMD EPYC).", "DD-RSH-CAM relaxation of the host's own cell in our DFT code (16 atoms): 127 s on 8 vCPUs (Intel Xeon).", "DD-RSH-CAM band edges of the host in our DFT code (16 atoms): 192 s on 8 vCPUs (Intel Xeon).", "HSE06 single point of a reference in our DFT code, 2 runs (1 to 2 atoms): 10 to 12 s each on 8 vCPUs (AMD EPYC).", "r²SCAN single point, with a search for lower states, in our DFT code, 4 runs (64 atoms): 20 to 47 s each on 8 vCPUs (AMD EPYC, Intel Xeon).", "r²SCAN single point of a reference in our DFT code, 2 runs (1 to 2 atoms): 2 to 3 s each on 8 vCPUs (AMD EPYC)."]}